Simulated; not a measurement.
{"formula": "Fe2Pd3", "space_group": "I4/mmm", "property": "magnetic ground state among collinear orders", "method": {"name": "r²SCAN", "program": "dft", "known_error": "On metals of V to Ni other than oxides and halides in our tests, it told rightly whether a magnet has a net moment or is an antiferromagnet in 82 of 96, made strong magnets' net moments 14% too large on average, and gave moments to 13 of 22 that have no magnetic order. Its competing phases and elements may have used any of our builds. Put on one zero, their energies agreed within 0.13 meV per atom in nine of ten, but about one magnetic run in fifty ended in another state."}, "notes": ["The moments are spins alone, and a site's is that within a sphere whose radius is about 0.4 of its atom's shortest bond.", "A label such as Pd1 counts that element's sites, in the structure's order.", "Moments that are too large can reverse the polarisation's sign, as they do in iron.", "r²SCAN puts the magnetic metals Cr, Fe and Co too low in energy beside many of their compounds, so one that has been made can seem unstable, most of all where that element is among its competing phases.", "In our tests r²SCAN made most magnetic metals' net moments too large, a few by over half. A weak moment can be several times too large, and even a large one may not be real."], "caution": "Some of these results are doubtful; see the notes after them.", "structure": {"cell": {"a": 2.724, "c": 18.807}, "sites": [["Fe", "4e", 0, 0, 0.4013], ["Pd", "2a", 0, 0, 0], ["Pd", "4e", 0, 0, 0.1947]], "relaxed_in": "r²SCAN", "starting_structure": "a calculated one from the Alexandria database"}, "values": {"magnetic_order": "ferromagnetic", "kind_of_order_is_decided_in_this_method": true, "net_moment_μB_per_formula_unit": 7.29, "magnetisation_T": 1.22, "site_moments_μB": {"Fe": 3.29, "Pd1": 0.38, "Pd2": 0.3}, "spin_polarisation_at_fermi_level_percent": -61, "list_of_orders": [{"order": "parallel spins", "energy_meV_per_magnetic_atom": 0}, {"order": "spins opposed in none of the Fe–Fe pairs at 2.72 Å, none at 3.71 Å and all at 6.01 Å", "energy_meV_per_magnetic_atom": 19.5}, {"order": "spins opposed in none of the Fe–Fe pairs at 2.72 Å, all at 3.71 Å and none at 6.01 Å", "energy_meV_per_magnetic_atom": 44}, {"order": "spins opposed in none of the Fe–Fe pairs at 2.72 Å, all at 3.71 Å and all at 6.01 Å", "energy_meV_per_magnetic_atom": 57}, {"order": "spins opposed in all of the Fe–Fe pairs at 2.72 Å, all at 3.71 Å and half at 6.01 Å", "energy_meV_per_magnetic_atom": 168}]}, "ground_state": {"method": "r²SCAN", "program": "dft", "energy_above_hull_meV_per_atom": 6}, "notes_on_the_results": {"notes": ["By their coarse meshes of k-points, the list's energies can be several meV off.", "The polarisation is averaged over about 0.1 eV, and is negative since it favours the minority spin.", "The crystal's relaxation moved far from the starting structure.", "This is the lowest state found from 17 collinear starts. The list's distances and energies, per Fe, are from rougher runs with fewer k-points, on the structure relaxed from parallel spins. With the full k-points, and relaxed only where that promised a gain, the best other state lies 17.4 meV per Fe higher. The list leaves out further states, from +130 up."]}}